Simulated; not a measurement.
{"formula": "LuCu6O8", "space_group": "Fm-3m", "property": "phonon-limited electrical resistivity", "method": {"name": "An attempt at harmonic phonons and their coupling to the electrons by linear response in r²SCAN, without spin–orbit coupling, and then at the Boltzmann equation, whose result our own script scales to the converged plasma energy", "program": "dft", "known_error": "In our tests it gave 0.35 to 1.6 times the measured resistivities of 37 compounds, and typically 0.85 times."}, "notes": ["The remaining notes are on the crystal's structure and ground state.", "Without a U, r²SCAN can turn an insulating oxide or halide with moments into a metal.", "r²SCAN can give a metal moments that are too large, or that the real one lacks, and can choose the wrong order."], "caution": "Some of these results are doubtful; see the notes after them.", "values": {"resistivity_300K_microohm_cm": null}, "structure": {"cell": {"a": 9.185}, "sites": [["Lu", "4a", 0, 0, 0], ["Cu", "24d", 0, 0.25, 0.25], ["O", "32f", 0.1432, 0.1432, 0.1432]], "relaxed_in": "r²SCAN", "starting_structure": "a calculated one, made by putting other elements into a structure from the Materials Project or the Crystallography Open Database and relaxing it with the learned potential PET-OMat"}, "ground_state": {"method": "r²SCAN", "program": "dft", "energy_above_hull_meV_per_atom": 44, "magnetic_order": "ferrimagnetic"}, "notes_on_the_results": {"notes": ["No value is given. The ground state has moments, which a run in PBEsol didn't keep, and this calculation is of the crystal without them.", "The run for the linear response has 6.5 times as many states at the Fermi level as the ground state's, so its coupling could be that of another state. Relaxed again, its volume is 0.4% smaller. The run's numbers follow all the same. They may be far off.", "The DFT code relaxed the crystal again in r²SCAN, where its volume is 0.4% smaller. Linear response gave its harmonic phonons and their coupling to the electrons, on a mesh that stands for a supercell 13 Å wide. The electrons' smearing of 0.4 eV, with which the phonons were calculated, can hide a weak charge-density wave. For the sums over the Fermi surface, the phonons and their coupling were interpolated onto a much denser mesh.", "By the Boltzmann equation, phonons give a perfect crystal 68.3 μΩ cm at 300 K.", "Carriers, in r²SCAN: a plasma energy of 2.26 eV, 0.61 states per eV per atom at the Fermi level, and a root mean square speed of 0.20 × 10⁶ m/s. The density of states is averaged over much less than 0.1 eV, and a mean over that range differs from it.", "Scattering: λ = 0.34, and λ_tr = 0.37 with each collision counted by how much it turns the current. Half of λ_tr comes from phonons under 47.0 meV. The lifetime, by Drude's formula, is 14.1 fs.", "In μΩ cm, the resistivity is 1207 λ_tr over the square of the plasma energy in eV, times 0.80 for how fully 300 K excites the phonons, and times 0.97 for the rest: the current favours the states that scatter least, and the bands change within kT of the Fermi level. With only the temperature and the phonons' excitation changed, as in Ziman's formula, it rises by 0.465% per K at 300 K, and falls to 5.97 μΩ cm at 77 K, where that formula errs high. Half of the resistivity at 77 K comes from phonons under 15.0 meV.", "The mean free path, weighted by the current, is 3.39 nm. A square wire 8 nm wide along an edge of the cubic cell would have 91.1 μΩ cm, if its walls scatter every electron diffusely. Wires in other directions may differ: in our two tests on cubic metals, they gave up to 7% more in NiAl, and about twice as much in ReO₃.", "By Drude's formula, the resistivity is scaled from the plasma energy on the Fermi surface's mesh to the converged one. The mean free path isn't scaled, and its change with the mesh isn't given. With an eighth of the points on the mesh for the Fermi surface, the resistivity comes out 2% lower, and the wire's differs by 1%. The full mesh's density of states is within 3% of the converged one. The phonons' own mesh wasn't refined.", "The Fermi level lies on a narrow peak, where the density of states is 36% above its mean over about 0.2 eV either way. The smeared phonons don't feel that peak, and scattering would wash it out, so λ may be too high.", "The remaining notes are on the crystal's structure and ground state.", "In its magnetic order, a distortion strains the crystal by up to 0.4% and shifts atoms by up to 0.02 Å, which is averaged out in the structure that is given."]}, "run_times": {"this_property": ["r²SCAN single point, 2 runs (15 atoms): 10 s (4×4×4 k-mesh) and 31 s (8×8×8 k-mesh) on 4 vCPUs (Intel Xeon).", "r²SCAN relaxation (15 atoms, 6×6×6 k-mesh, 4 steps): 12 s on 16 vCPUs (Intel Xeon).", "r²SCAN DFPT electron–phonon coupling with its ground state, Boltzmann resistivity and Eliashberg equations (15 atoms, 6×6×6 k-mesh, 2×2×2 q-mesh, 14×14×14 fine k- and q-mesh): 11 min on 60 vCPUs (Intel Xeon).", "Together these used 11 vCPU-hours."]}}